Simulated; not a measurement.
{"formula": "BaHf(PO4)2", "space_group": "P-3", "property": "lattice thermal conductivity", "of": {"temperature_K": 300}, "method": {"name": "the phonons' Boltzmann equation with three-phonon, four-phonon and isotope scattering, and wave-like tunnelling between branches, on forces from r²SCAN", "program": "The DFT code, and phono3py 4.13, with our own scripts for the force constants, the four-phonon rates and the isotopes' scattering", "known_error": "In our test of r²SCAN near 300 K on 44 crystals that are bonded in three dimensions, it lay typically 13% above single crystals' measured values and 50% above polycrystals', and one in ten was off by a factor of 2. Our first tests had four-phonon rates from the quartic constants alone. With this record's method, on r²SCAN's or r²SCAN+rVV10's forces from the DFT code, 68 crystals' conductivities near 300 K lay a median of 12% above their measured values, and missed them by a factor of 1.3 on average. Most of those have no molecular ion."}, "notes": ["The crystal is taken as perfectly ordered, and any mixing of its elements on one kind of site, as in a solid solution, would usually lower the conductivity, and greatly if their masses differ widely.", "The conductivity is a mean over directions, for the perfect lattice as it is at 0 K, whether or not that survives to this temperature.", "The force constants were fitted to the forces in 118 randomly displaced supercells, with Born charges found by perturbation theory with r²SCAN.", "The strongest bonds set the cubic forces' share, which says little of a loosely held atom.", "The carriers' medians are weighted by the heat that each mode carries, and that of the free path needn't be the product of the other two. These medians follow whichever modes still carry the heat, so more scattering can raise them.", "Branches are counted from the lowest at each wavevector.", "The phonons' mesh has 847 wavevectors, and a listed mode's share of the heat is that of all its equivalent wavevectors together. The modes nearest Γ also stand for the longer waves that the mesh misses, so their shares, and those of the lowest frequencies, depend on the mesh. The four-phonon rates are sampled at random, so the lifetime and share of a mode that is scattered mostly that way can be far off.", "Tunnelling between branches is in the conductivity, and is left out of the shares of the heat and of the medians.", "An element's sites are numbered in the order in which the structure lists them.", "Wavevectors q are in the reciprocal axes of the conventional cell.", "The values leave out spin–orbit coupling.", "The remaining notes are on the crystal's structure and ground state.", "The gap in r²SCAN is typically 20 to 30% too narrow, by our tests."], "structure": {"cell": {"a": 5.118, "c": 7.669}, "sites": [["Ba", "1a", 0, 0, 0], ["Hf", "1b", 0, 0, 0.5], ["P", "2d", "1/3", "2/3", 0.263], ["O", "2d", "1/3", "2/3", 0.0664], ["O", "6g", 0.0997, 0.3523, 0.3333]], "relaxed_in": "r²SCAN", "starting_structure": "a calculated one from the Alexandria database"}, "values": {"conductivity_W_per_m_K": 1.5, "conductivity_by_axis_W_per_m_K": {"a": 1.6, "b": 1.6, "c": 1.1}, "isotopically_pure_conductivity_W_per_m_K": 1.5, "conductivity_in_100_nm_grains_W_per_m_K": 1.4, "conductivity_by_axis_within_one_100_nm_grain_W_per_m_K": {"a": 1.5, "b": 1.5, "c": 1.1}, "frequency_below_which_heat_is_carried_in_100_nm_grains_cm-1": {"50%": 76, "90%": 321}, "percent_of_heat_by_the_lowest_three_branches_in_100_nm_grains": 48, "lattice_thermal_diffusivity_mm2_per_s": 0.75, "isochoric_heat_capacity_MJ_per_m3_K": 1.94, "heat_carriers": {"median_free_path_nm": 3.1, "median_speed_km_per_s": 2.1, "median_lifetime_ps": 1.8, "percent_of_heat_capacity_that_carries_half_the_heat": 4.3}, "frequency_below_which_heat_is_carried_cm-1": {"50%": 71, "90%": 304}, "percent_of_heat_by_frequency_cm-1": {"0 to 100": 67, "100 to 200": 17, "200 to 300": 6, "300 to 400": 2, "400 to 500": 2, "500 to 600": 2, "over 600": 4}, "percent_of_heat_by_branch": {"1": 16, "2": 19, "3": 17, "4": 7, "5": 6, "6": 2, "7 to 36": 33}, "modes_that_carry_the_most_heat": [{"branch": 3, "at": "q = (1/11, 0, 0)", "equivalent_wavevectors": 6, "frequency_cm-1": 30, "speed_km_per_s": 4.5, "lifetime_ps": 8.4, "percent_of_heat": 4.5}, {"branch": 2, "at": "q = (1/11, 0, 0)", "equivalent_wavevectors": 6, "frequency_cm-1": 21, "speed_km_per_s": 2.8, "lifetime_ps": 14, "percent_of_heat": 2.8}, {"branch": 1, "at": "q = (1/11, 0, 0)", "equivalent_wavevectors": 6, "frequency_cm-1": 19, "speed_km_per_s": 2.9, "lifetime_ps": 10, "percent_of_heat": 2.3}, {"branch": 1, "at": "q = (0, 1/11, 1/7)", "equivalent_wavevectors": 6, "frequency_cm-1": 22, "speed_km_per_s": 2.4, "lifetime_ps": 13, "percent_of_heat": 1.7}, {"branch": 2, "at": "q = (0, 1/11, 1/7)", "equivalent_wavevectors": 6, "frequency_cm-1": 29, "speed_km_per_s": 2.8, "lifetime_ps": 8.8, "percent_of_heat": 1.6}, {"branch": 3, "at": "q = (1/11, 0, 1/7)", "equivalent_wavevectors": 6, "frequency_cm-1": 43, "speed_km_per_s": 4.2, "lifetime_ps": 3.5, "percent_of_heat": 1.4}, {"branch": 3, "at": "q = (0, 1/11, 1/7)", "equivalent_wavevectors": 6, "frequency_cm-1": 39, "speed_km_per_s": 3.9, "lifetime_ps": 4.1, "percent_of_heat": 1.4}, {"branch": 1, "at": "q = (1/11, 0, 1/7)", "equivalent_wavevectors": 6, "frequency_cm-1": 22, "speed_km_per_s": 2.3, "lifetime_ps": 10, "percent_of_heat": 1.2}], "heat_capacity_weighted_anharmonic_linewidth_percent_of_frequency": 3.9, "cubic_forces_at_classical_thermal_displacements_percent_of_harmonic": 13, "four_phonon_percent_of_heat_carrying_phonons_scattering": 20, "tunnelling_percent_of_conductivity": 19}, "ground_state": {"method": "r²SCAN", "program": "dft", "energy_above_hull_meV_per_atom": 0, "magnetic_order": "none"}, "notes_on_the_results": {"notes": ["The isotopes' scattering is by Tamura's formula, with each atom's density of modes from our own sum over 27,777 wavevectors, in place of phono3py's widths.", "The four-phonon rates are our own sum of the golden rule. Beside the quartic constants, their amplitude has the cubic ones in second order, which cancel much of the quartic term where stiff bonds swing.", "Resonances, which the three-phonon rates already count, are subtracted from the four-phonon ones, and a rate that then falls below zero is set to zero.", "The conductivity would be 23% higher without four-phonon scattering, and 1% lower in the relaxation-time approximation.", "Our own correction for the longest sound waves, which phono3py's mesh samples poorly, gives 7% of the conductivity.", "The grains' walls are taken to scatter every phonon. The conductivity in grains includes 0.28 W/(m K) of tunnelling, which was calculated again with the walls' scattering added to the modes' widths. The values by axis within one grain include tunnelling.", "Tunnelling isn't calculated again for the mean values without four-phonon scattering and with one isotope of each element, but is held at 0.28 W/(m K).", "By the fitted force constants, the lowest optical mode at Γ is 63 cm⁻¹, moving the atoms mostly perpendicular to c, with 72% of its kinetic energy on Ba and 18% on Hf; and the lowest mode of the waves that double the cell, at A, is 46 cm⁻¹, moving the atoms mostly perpendicular to c, with 71% of its kinetic energy on Ba and 26% on O (21% on O2). A mode can be low because its atoms are heavy, so these shares needn't show which atom is held most loosely.", "A separate calculation of its harmonic spectrum, by frozen waves, found no imaginary mode at its own wavevectors."]}, "run_times": {"this_property": ["Drawing of randomly displaced supercells: 1 s on 4 vCPUs (AMD EPYC).", "r²SCAN single point, 94 runs: from 8 s (36 atoms, 6 k-points) to 75 s (48 atoms, 2×2×2 k-mesh) on 4 vCPUs, summing to 37 min.", "r²SCAN single point, 28 runs (60 atoms): from 5 s to 22 s (both of those: 6 k-points) on 16 vCPUs, summing to 4.8 min.", "r²SCAN DFPT permittivity and Born charges with their ground state (12 atoms, 75 k-points, further k-points of its own for the field's response): 9 s on 16 vCPUs (Intel Xeon).", "phono3py and our own script, phonon Boltzmann transport with three-phonon scattering and randomly sampled four-phonon processes, after a fit of force constants to given forces (12 atoms, 847 three-phonon q-points): 13 min on 16 vCPUs (AMD EPYC).", "Together these used 7.3 vCPU-hours."]}}